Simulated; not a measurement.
{"formula": "Cu3SbSe3", "space_group": "Pnma", "property": "relaxed structure and ground state", "method": {"name": "r²SCAN", "program": "VASP 6.6.1", "in_general": "The crystal is relaxed with density functional theory in VASP, a plane-wave PAW code, using r²SCAN, a meta-GGA functional, with spin. DFT starts from a learned potential's guess (PET-MAD or PET-OMat) where that lies near the starting structure, and from the starting structure too where the guess goes far. A few collinear magnetic orders are tried wherever a moment survives, and the relaxation keeps the starting symmetry unless such an order lowers it. All this is at 0 K, for perfectly ordered crystals, without zero-point energy, spin–orbit coupling, a Hubbard U or long-range dispersion forces. VASP gives the energies, forces and stresses, and our own optimiser moves the atoms and the cell, with the stress corrected for the finite cutoff."}, "structure": {"cell": {"a": 8.01, "b": 10.606, "c": 6.832}, "sites": [["Cu", "4c", 0.2093, 0.25, 0.054], ["Cu", "8d", 0.1027, 0.0507, 0.227], ["Sb", "4c", 0.2478, 0.25, 0.6173], ["Se", "4c", 0.0094, 0.25, 0.3556], ["Se", "8d", 0.1581, 0.0598, 0.8454]], "relaxed_in": "r²SCAN", "starting_structure": "a measured one from the Crystallography Open Database", "before_relaxation": {"space_group": "Pnma", "cell": {"a": 7.986, "b": 10.614, "c": 6.837}, "sites": [["Cu", "4c", 0.1912, 0.25, 0.0691], ["Cu", "8d", 0.0913, 0.0427, 0.2554], ["Sb", "4c", 0.2511, 0.25, 0.6115], ["Se", "4c", 0.006, 0.25, 0.3643], ["Se", "8d", 0.1611, 0.0658, 0.8447]]}}, "values": {"volume_Å3_per_atom": 20.73, "density_g_per_cm3": 6.29, "formation_energy_eV_per_atom": -0.183, "cohesive_energy_eV_per_atom": 3.3, "band_gap_eV": 0.73, "least_direct_gap_eV": 0.89, "magnetic_order": "none"}, "measured": ["Measured at an unlisted temperature: a = 7.986 Å, b = 10.614 Å and c = 6.837 Å (Pfitzner, Zeitschrift für anorganische und allgemeine Chemie 621, 685, 1995; COD 1536567). The relaxed volume is 0.1% larger. In the measured cell, the relaxed fractional coordinates put every atom within 0.24 Å of its measured place. One Sb atom's nearest Cu in the measured crystal lies at 3.16 Å, and in the relaxed one those two lie 3.00 Å apart. One Cu atom's 2 nearest Cu in the measured crystal lie at a mean of 2.66 Å, and in the relaxed one the same atoms lie at a mean of 2.57 Å. Either the calculation or the measurement may be at fault, since published coordinates are often much less sure than the cell."], "notes_on_the_results": {"notes": ["Relaxed Cu₃SbSe₃: space group Pnma, 28 atoms in the primitive cell, 20.73 Å³ per atom, 6.29 g/cm³", "Neighbours: Cu1 has 4 Se (1 at 2.48, 2 at 2.50 and 1 at 2.61 Å), 2 Cu at 2.57 Å and 1 Sb at 3.00 Å [CuSe₄ tetrahedron, angles 107 to 113°]. Cu2 has 4 Se at 2.39 to 2.65 Å and 1 Cu at 2.57 Å [CuSe₄, with angles of 88 to 124°]. Sb has 3 Se (1 at 2.62 and 2 at 2.65 Å) and 1 Cu at 3.00 Å [SbSe₃, with angles of 99 and 102°]. Se1 has 4 Cu (2 at 2.41, 1 at 2.48 and 1 at 2.61 Å) and 1 Sb at 2.62 Å. Se2 has 4 Cu at 2.39 to 2.65 Å and 1 Sb at 2.65 Å.", "DFT ends in this structure both from the starting structure and from a learned potential's guess.", "Formation energy: −0.183 eV per atom, from fcc Cu (space group Fm-3m), rhombohedral Sb (space group R-3m) and trigonal Se (space group P3_121).", "Magnetism: no moments survive from a start with parallel spins.", "Band gap (r²SCAN): 0.73 eV, indirect, from Γ to the zone-boundary point k = (0, 0.5, 0.5). The least direct gap is 0.89 eV, at a point near k = (0.16, 0, 0). Here k is in the reciprocal axes of the conventional cell."]}, "run_times": {"this_calculation": ["The learned potential PET-MAD, first guess at the structure, which DFT may not use (28 atoms): 16 s on 4 vCPUs (AMD EPYC).", "VASP, r²SCAN single point, 2 runs (28 atoms, 12 k-points, spin-polarised, light settings): 19 to 21 min each on 4 vCPUs (Intel Xeon).", "VASP, r²SCAN single point, 3 runs (28 atoms): from 11 min (36 k-points) to 16 min (64 k-points) on 16 vCPUs (AMD EPYC), summing to 42 min.", "The learned potential PET-OMat, finite-difference Hessian to precondition DFT's relaxation, 2 runs (28 atoms): 12 to 13 s each on 4 vCPUs (Intel Xeon).", "VASP, r²SCAN relaxation, 2 runs (28 atoms): 40 min (12 k-points, 9 steps) and 55 min (24 k-points, 8 steps) on 16 vCPUs (AMD EPYC).", "VASP, r²SCAN single point with band energies (28 atoms, 36 k-points, bands at 159 k-points): 83 min on 16 vCPUs (AMD EPYC).", "Together these used 61 vCPU-hours."]}}